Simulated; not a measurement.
{"guest": "N", "face": "NiSi₂(111)", "about": "N on the face and between the atoms under it. That bears on whether it gathers at the face of a growing film of NiSi2, or is buried in it. The face was cut from the crystal with a = 5.44 Å, with Si outermost.", "coverage": "1 N atom in the cell, or 2.0 on each nm²", "method": "Plane-wave PAW DFT in VASP 6.6.1, with its usual datasets at 450 eV. rev-vdW-DF2 made the structures, from the proposals of the learned potential PET-MAD. RPBE, BEEF-vdW and r²SCAN+rVV10 are single points on those, with all lengths scaled to each one's own lattice. The face is an ideal one, in a small cell with no other defect, and energies are electronic unless they say otherwise. The slab is Ni16Si32, 10.9 Å thick with its lowest 16 atoms held, in a cell of 0.51 nm² by 24.5 Å. Its k-mesh is 3×3 for structures and 5×5 for energies, which are extrapolated from a Gaussian smearing of 0.2 eV, and have a dipole correction. The slab's runs have no spin, and each state was tested for a magnet from one start in rev-vdW-DF2. Against rev-vdW-DF2's, lengths are +0.8% in RPBE, +0.3% in BEEF-vdW, -1.0% in r²SCAN+rVV10. A depth is measured from the surface that a ball of radius 4 Å traces as it rolls over the film's nuclei. An atom is on the face where that is negative, shallow down to 2.58 Å, and deep from there to 5.16 Å.", "search": "PET-MAD relaxed 101 starts of the atom, on the face and under it, and found 11 minima that leave the other atoms on their sites. DFT relaxed the lowest few of each zone, and also started in up to three shallow holes where PET-MAD has no minimum. A zone's state is the lowest that ended there. Any structure in which whole planes of the film had slid was set aside, even if lower, since these values are for the unfaulted film. PET-MAD then tried 54 bands between near minima, and 48 pushes of the atom. A top is the highest saddle that DFT converged on the lowest route that was found between two states, and was followed down on both sides. A route may begin at any site on the face whose depth is less than −0.8 Å, since moves along the face are taken to be easier. A lower state or route may exist, and a hop this near the face needn't have the bulk's barrier. Last, as a test, each buried state with a film atom over 0.6 Å off its clean site was shaken at random, by about 0.08 Å an atom, and relaxed again. One such shake can miss an unstable state.", "known_errors": ["Our check against measurements, mostly quoted ones, had only lone atoms in pure metals, with no halogen and only two on a lattice site. It added the interstitials' zero-point energies. For the deepest H's energy against the enthalpy of solution in the bulk, in 14 cases (H), rev-vdW-DF2 was off by a mean 0.11 eV (24% of their mean size), and by 21% in the changes between them, which met our mark. The first figure is 42% in RPBE, 52% in BEEF-vdW and 23% in r²SCAN+rVV10. For the face's state against the deepest, beside the enthalpy of segregation, in 15 cases (C, S, Si and H), rev-vdW-DF2 was off by a mean 0.29 eV (23% of their mean size), and by 56% in the changes between them, which missed our mark. The first figure is 25% in RPBE, 25% in BEEF-vdW and 30% in r²SCAN+rVV10. Those on a lattice site were off by 0.70 eV (50%) and 0.75 eV (79%), against measurements that we had marked beforehand as weak.", "For the barriers against measured ones, most of which are of diffusion in the bulk and were set beside the inner hop's, in 15 cases (C, H, N and O), rev-vdW-DF2 was off by a mean 0.24 eV (18% of their mean size), and by 34% in the changes between them, which missed our mark. The first figure is 17% in RPBE, 19% in BEEF-vdW and 19% in r²SCAN+rVV10.", "In random samples, the differences between a case's states and tops moved by a mean 0.01 eV (1% of their mean size) and at most 0.10 eV, in 174 cases, with two more k-points each way in rev-vdW-DF2. Lone atoms' formation energies then moved by a mean 0.01 eV (1% of their mean size) and at most 0.14 eV, in 171 cases. The Bader charges' grid wasn't tested.", "Our DFT code, a second code with its own datasets, differed on the energies between states and tops by a mean 0.02 eV (1% of their mean size) and at most 0.14 eV, in 122 cases, and in r²SCAN+rVV10 by a mean 0.02 eV (1% of their mean size) and at most 0.15 eV, in 122 cases. It didn't repeat the formation energies.", "On lattice sites, a larger slab moved those differences in rev-vdW-DF2 by a mean 0.11 eV (13% of their mean size) and at most 0.53 eV, in 18 cases, and the formation energies by a mean 0.09 eV (5% of their mean size) and at most 0.59 eV, in 20 cases.", "Between the atoms, a larger slab moved those differences in rev-vdW-DF2 by a mean 0.08 eV (4% of their mean size) and at most 0.37 eV, in 9 cases, and the formation energies by a mean 0.05 eV (4% of their mean size) and at most 0.20 eV, in 9 cases.", "With three times the starts, on the same potential, 1 of 119 states and 1 of 15 tops were new or over 0.05 eV lower."], "states": {"on the face": {"formation_energy_eV": {"from": "NH3 less 3/2 H2, in the gas", "rev-vdW-DF2": 1.41, "RPBE": 1.78, "BEEF-vdW": 1.48, "r²SCAN+rVV10": 1.64, "range": "0.37 eV, 23% of their mean size", "signs": "agree"}, "in_rev-vdW-DF2": {"depth_Å": -1.13, "height_over_the_clean_face's_outermost_atoms_Å": 1.03, "nearest_neighbours_Å": {"Si": [1.77, 1.77], "Ni": [2.09]}, "bader_charge_e": -1.78, "largest_move_of_a_film_atom_Å": 0.5, "strain_energy_of_the_film_without_its_guests_on_the_structures_mesh_eV": 1.04, "wavenumbers_cm-1": "303 466 654", "it_and_its_neighbours_Å": "N 0.00 0.00 1.03; Si 1.19 -1.12 0.35; Si -0.38 1.59 0.35; Ni -0.71 -0.41 -0.90"}}, "shallow": {"formation_energy_eV": {"from": "NH3 less 3/2 H2, in the gas", "rev-vdW-DF2": 1.79, "RPBE": 2.29, "BEEF-vdW": 1.97, "r²SCAN+rVV10": 2.23, "range": "0.50 eV, 24% of their mean size", "signs": "agree"}, "energy_over_that_on_the_face_eV": {"rev-vdW-DF2": 0.38, "RPBE": 0.51, "BEEF-vdW": 0.49, "r²SCAN+rVV10": 0.59, "range": "0.21 eV, 43% of their mean size", "signs": "agree"}, "in_rev-vdW-DF2": {"depth_Å": 1.04, "height_over_the_clean_face's_outermost_atoms_Å": -1.59, "nearest_neighbours_Å": {"Si": [1.74, 1.77, 1.87], "Ni": [1.92]}, "bader_charge_e": -2.08, "largest_move_of_a_film_atom_Å": 0.65, "strain_energy_of_the_film_without_its_guests_on_the_structures_mesh_eV": 1.74, "wavenumbers_cm-1": "400 658 750", "it_and_its_neighbours_Å": "N 0.00 0.00 -1.59; Si 0.51 -1.67 -1.61; Si 0.36 0.79 -3.13; Si -1.27 -0.09 -0.22; Ni 0.62 1.27 -0.28"}}, "deep": {"formation_energy_eV": {"from": "NH3 less 3/2 H2, in the gas", "rev-vdW-DF2": 2.06, "RPBE": 2.56, "BEEF-vdW": 2.26, "r²SCAN+rVV10": 2.51, "range": "0.50 eV, 21% of their mean size", "signs": "agree"}, "energy_over_that_on_the_face_eV": {"rev-vdW-DF2": 0.65, "RPBE": 0.78, "BEEF-vdW": 0.78, "r²SCAN+rVV10": 0.87, "range": "0.22 eV, 29% of their mean size", "signs": "agree"}, "in_rev-vdW-DF2": {"depth_Å": 4.49, "height_over_the_clean_face's_outermost_atoms_Å": -4.92, "nearest_neighbours_Å": {"Si": [1.69, 1.69], "Ni": [1.85]}, "bader_charge_e": -1.89, "largest_move_of_a_film_atom_Å": 0.58, "strain_energy_of_the_film_without_its_guests_on_the_structures_mesh_eV": 1.67, "wavenumbers_cm-1": "134 738 873", "it_and_its_neighbours_Å": "N 0.00 0.00 -4.92; Si -0.55 -0.34 -6.49; Si 1.46 0.82 -4.69; Ni -0.94 -0.57 -3.43"}}}, "barriers": {"rates": "By transition-state theory for one atom, at kT/h over the highest in free energy of the top and the two states, with no tunnelling or count of equivalent paths. Only that atom vibrates, harmonically and as in rev-vdW-DF2, with modes under 50 cm⁻¹ raised to that. At a top it has the two modes across its own motion.", "°C": [200, 300, 400], "from the face to the shallow state": {"route": "PET-MAD's route has 3 saddles, of which DFT tried the highest 3.", "inward": {"barrier_eV": {"rev-vdW-DF2": 1.11, "RPBE": 1.27, "BEEF-vdW": 1.24, "r²SCAN+rVV10": 1.5, "range": "0.39 eV, 30% of their mean size"}, "rev-vdW-DF2_zero_point_change_to_the_top_eV": -0.01, "rev-vdW-DF2_prefactor_at_300_°C_per_s": "5.7e+12", "log10_rate_constant_per_s": {"rev-vdW-DF2": [1.0, 3.1, 4.5], "RPBE": [-0.7, 1.7, 3.4], "BEEF-vdW": [-0.4, 1.9, 3.5], "r²SCAN+rVV10": [-3.2, -0.4, 1.6], "range": [4.2, 3.5, 2.9]}}, "outward": {"barrier_eV": {"rev-vdW-DF2": 0.73, "RPBE": 0.75, "BEEF-vdW": 0.75, "r²SCAN+rVV10": 0.92, "range": "0.19 eV, 24% of their mean size"}, "rev-vdW-DF2_zero_point_change_to_the_top_eV": -0.03, "rev-vdW-DF2_prefactor_at_300_°C_per_s": "8.4e+12", "log10_rate_constant_per_s": {"rev-vdW-DF2": [5.5, 6.8, 7.7], "RPBE": [5.2, 6.6, 7.6], "BEEF-vdW": [5.3, 6.6, 7.6], "r²SCAN+rVV10": [3.5, 5.1, 6.3], "range": [2.0, 1.7, 1.4]}}, "top_in_rev-vdW-DF2": {"depth_Å": 0.59, "height_over_the_clean_face's_outermost_atoms_Å": -1.06, "nearest_neighbours_Å": {"Si": [1.72, 1.75], "Ni": [1.91]}, "bader_charge_e": -1.92, "largest_move_of_a_film_atom_Å": 0.57, "strain_energy_of_the_film_without_its_guests_on_the_structures_mesh_eV": 1.78, "wavenumbers_cm-1": "522 738", "it_and_its_neighbours_Å": "N 0.00 0.00 -1.06; Si 1.64 0.19 -1.53; Si -0.44 1.24 0.10; Ni -0.84 -1.66 -0.64"}, "minima_on_its_two_sides_in_rev-vdW-DF2": {"outer": {"is": "on the face", "depth_Å": -0.11, "eV_against_the_top_on_the_structures_mesh": -0.37}, "inner": {"is": "shallow", "depth_Å": 1.03, "eV_against_the_top_on_the_structures_mesh": -0.66}}}, "from the shallow state to the deep state": {"route": "PET-MAD's route has 6 saddles, of which DFT tried the highest 4.", "inward": {"barrier_eV": {"rev-vdW-DF2": 0.72, "RPBE": 0.66, "BEEF-vdW": 0.69, "r²SCAN+rVV10": 0.76, "range": "0.10 eV, 14% of their mean size"}, "rev-vdW-DF2_zero_point_change_to_the_top_eV": -0.04, "rev-vdW-DF2_prefactor_at_300_°C_per_s": "9.4e+12", "log10_rate_constant_per_s": {"rev-vdW-DF2": [5.7, 7.0, 7.9], "RPBE": [6.3, 7.5, 8.3], "BEEF-vdW": [6.0, 7.2, 8.1], "r²SCAN+rVV10": [5.2, 6.6, 7.6], "range": [1.1, 0.9, 0.7]}}, "outward": {"no_single_barrier_or_rate": "In rev-vdW-DF2 on the structures' mesh, the route passes a minimum 0.11 eV under this state, at a depth of 2.0 Å, from which it has to climb 0.57 eV. That minimum would hold the atom, and the top's height wouldn't give the time that this way takes.", "top_over_this_state_eV": {"rev-vdW-DF2": 0.45, "RPBE": 0.39, "BEEF-vdW": 0.4, "r²SCAN+rVV10": 0.48, "range": "0.09 eV, 21% of their mean size"}}, "top_in_rev-vdW-DF2": {"depth_Å": 1.31, "height_over_the_clean_face's_outermost_atoms_Å": -1.99, "nearest_neighbours_Å": {"Si": [1.73, 1.75, 2.04], "Ni": [2.1]}, "bader_charge_e": -2.02, "largest_move_of_a_film_atom_Å": 0.48, "strain_energy_of_the_film_without_its_guests_on_the_structures_mesh_eV": 1.38, "wavenumbers_cm-1": "401 823", "it_and_its_neighbours_Å": "N 0.00 0.00 -1.99; Si 0.74 -1.24 -1.04; Si 0.48 1.25 -3.11; Si -1.21 0.06 -0.34; Ni 0.71 1.33 -0.52"}, "minima_on_its_two_sides_in_rev-vdW-DF2": {"outer": {"is": "shallow", "depth_Å": 1.04, "eV_against_the_top_on_the_structures_mesh": -0.68}, "inner": {"is": "shallow", "depth_Å": 2.02, "eV_against_the_top_on_the_structures_mesh": -0.57}}}}, "doubts": ["Some of these results are doubtful; see the notes after them."], "notes_on_the_results": {"doubts": ["The shallow state has a whole plane of the film shifted sideways by 0.3 Å, so its energy may depend on the slab's size.", "The deep state has a whole plane of the film shifted sideways by 0.3 Å, so its energy may depend on the slab's size.", "The top before the deep state has a minimum on its inner side that lies 0.11 eV under that side's state, so the barrier from there is that much higher."]}, "run_times": ["rev-vdW-DF2 single points on a crystal at several volumes in VASP (3 atoms): 471 s on 16 vCPUs (AMD EPYC).", "RPBE single points on a crystal at several volumes in VASP (3 atoms): 51 s on 16 vCPUs (AMD EPYC).", "BEEF-vdW single points on a crystal at several volumes in VASP (3 atoms): 430 s on 16 vCPUs (AMD EPYC).", "r²SCAN+rVV10 single points on a crystal at several volumes in VASP (3 atoms): 172 s on 16 vCPUs (AMD EPYC).", "a search with the learned potential PET-MAD, 6 runs (48 to 49 atoms): 13 to 1,704 s each on 16 vCPUs (AMD EPYC, Intel Xeon).", "rev-vdW-DF2 relaxation of a slab in VASP, with the learned potential PET-MAD choosing the steps, 13 runs (48 to 49 atoms): 206 to 1,141 s each on 16 vCPUs (AMD EPYC, Intel Xeon).", "rev-vdW-DF2 single point on a slab in VASP, with Bader's charges by critic2, 7 runs (48 to 49 atoms): 316 to 506 s each on 16 vCPUs (AMD EPYC).", "RPBE, BEEF-vdW and r²SCAN+rVV10 single points on a slab in VASP, 6 runs (48 to 49 atoms): 1,618 to 2,713 s each on 16 vCPUs (AMD EPYC).", "rev-vdW-DF2 test for spin in VASP (48 atoms): 600 s on 16 vCPUs (AMD EPYC).", "rev-vdW-DF2 test for spin, force constants of a guest, and single point without it in VASP, 5 runs (49 atoms): 831 to 1,708 s each on 16 vCPUs (AMD EPYC).", "rev-vdW-DF2 search for a saddle in VASP, with the learned potential PET-MAD choosing the steps, 7 runs (49 atoms): 427 to 1,267 s each on 16 vCPUs (AMD EPYC, Intel Xeon).", "rev-vdW-DF2 relaxations from a saddle's two sides in VASP, with the learned potential PET-MAD choosing the steps, 2 runs (49 atoms): 781 to 1,115 s each on 16 vCPUs (Intel Xeon).", "rev-vdW-DF2 band between two minima in VASP, with the learned potential PET-MAD choosing the steps (49 atoms): 518 s on 32 vCPUs (Intel Xeon).", "rev-vdW-DF2 relaxation of a molecule, and its single points in four functionals, in VASP, 2 runs (2 to 4 atoms): 132 to 197 s each on 16 vCPUs (AMD EPYC, Intel Xeon)."]}